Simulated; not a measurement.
{"formula": "Na3NiGa2O6", "space_group": "C2/m", "property": "effective masses", "method": {"name": "r²SCAN+U without spin–orbit coupling or phonons, as the bare bands' conductivity masses, averaged over each edge's carriers at 300 K", "program": "The DFT code and BoltzTraP2 26.3.1"}, "notes": ["A carrier's mass is the harmonic mean over directions.", "The distance to the next band is the least at one k-point, among the states within 0.1 eV of the edge.", "The masses are averaged over magnetic domains.", "The moments are held in their order, which a real crystal may have lost at 300 K. Another order, even of nearly the same energy, can halve or double a heavy mass.", "These masses can depend strongly on the U, and with the same U two codes differed by a quarter in one of our tests. Real carriers in such a crystal may hop as small polarons, which are left out.", "The remaining notes are on the crystal's structure and ground state.", "In our tests on oxides, the gap in r²SCAN with a U missed measured ones by 0.5 eV on average, and was about as often too wide as too narrow.", "r²SCAN+U can choose the wrong magnetic order, or give one to a crystal that really has none."], "caution": "Some of these results are doubtful; see the notes after them.", "values": {"electron_mass_mₑ": 9.0, "electron_masses_by_direction_mₑ": {"along a": 4.5, "along b": 11, "normal to the ab plane": 43}, "electron_density_of_states_mass_mₑ": 13, "effective_density_of_conduction_states_at_300_K_per_cm3": 1.2e+21, "distance_to_the_next_conduction_band_of_its_spin_eV": 1.59, "hole_mass_mₑ": 17, "hole_masses_by_direction_mₑ": {"along b": 12, "at 10° from the normal to the ab plane": 18, "at 10° from a": 30}, "hole_density_of_states_mass_mₑ": 10, "effective_density_of_valence_states_at_300_K_per_cm3": 7.9e+20, "distance_to_the_next_valence_band_of_its_spin_eV": 0.76}, "structure": {"cell": {"a": 5.071, "b": 9.015, "c": 5.528, "beta": 107}, "sites": [["Na", "2a", 0, 0, 0], ["Na", "4g", 0, 0.3353, 0], ["Ni", "2d", 0, 0.5, 0.5], ["Ga", "4h", 0, 0.1699, 0.5], ["O", "4i", 0.2427, 0, 0.6899], ["O", "8j", 0.238, 0.3321, 0.7017]], "relaxed_in": "r²SCAN+U (U = 2.4 eV on Ni)", "starting_structure": "a calculated one from the Alexandria database"}, "ground_state": {"method": "r²SCAN+U", "program": "dft", "energy_above_hull_meV_per_atom": 18, "magnetic_order": "antiferromagnetic"}, "notes_on_the_results": {"notes": ["The gap of these bands, 0.86 eV, is well under HSE06's, 2.33, but HSE06 can overstate the gaps of such compounds, so either may be the nearer.", "The magnetic cell is twice as large as the crystal's primitive cell. That folds the bands, so the next band can be the same one, brought from another wavevector."], "on_the_method": {"known_error": "We have no test on magnets or on bands as narrow as its electrons' and holes', whose masses depend strongly on the functional and the U, and whose real carriers often hop as small polarons."}}, "run_times": {"this_property": ["r²SCAN+U single point with band energies, 5 runs (24 atoms, 160 k-points, spin-polarised): from 14 s (bands at 1 k-point) to 1.9 min (bands at 320 k-points) on 16 vCPUs, summing to 5.6 min.", "BoltzTraP2, band interpolation and Boltzmann transport (24 atoms, 4 bands, 380 irreducible k-points): 3 s on 4 vCPUs (AMD EPYC).", "Together these used 90 vCPU-minutes."]}}